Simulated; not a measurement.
{"formula": "Rb2LiTlBr5", "space_group": "Cmc2_1", "property": "magnetic ground state among collinear orders", "method": {"name": "r²SCAN+rVV10", "program": "dft", "known_error": "On insulators without a U in our tests, it told rightly whether a magnet has a net moment or is an antiferromagnet in 124 of 135, missed measured ordered moments by 0.4 μB on average, and gave an order to 9 of 22 that really have none. Its competing phases and elements may have used any of our builds. Put on one zero, their energies agreed within 0.13 meV per atom in nine of ten, but about one magnetic run in fifty ended in another state."}, "notes": ["The moments are spins alone, and a site's is that within a sphere whose radius is about 0.4 of its atom's shortest bond.", "A label such as Br1 counts that element's sites, in the structure's order.", "The values with spin–orbit coupling rest on a further run, with no atom moved and the spins started along c. All the others leave it out."], "caution": "Some of these results are doubtful; see the notes after them.", "structure": {"cell": {"a": 4.629, "b": 19.152, "c": 13.238}, "sites": [["Rb", "4a", 0, 0.1081, 0], ["Rb", "4a", 0, 0.1243, 0.3794], ["Li", "4a", 0, 0.4419, 0.2487], ["Tl", "4a", 0, 0.2096, 0.6718], ["Br", "4a", 0, 0.053, 0.6625], ["Br", "4a", 0, 0.2875, 0.0276], ["Br", "4a", 0, 0.3086, 0.3197], ["Br", "4a", 0, 0.3585, 0.6872], ["Br", "4a", 0, 0.5015, 0.412]], "relaxed_in": "r²SCAN+rVV10", "starting_structure": "a calculated one from the Alexandria database"}, "values": {"magnetic_order": "antiferromagnetic", "kind_of_order_is_decided_in_this_method": true, "net_moment_μB_per_formula_unit": 0.0, "site_moments_μB": {"Tl": [0.2, -0.2], "Br1": [0.08, -0.08], "Br4": [0.12, -0.12]}, "with_spin_orbit": {"sizes_of_spin_moments_μB": {"Tl": 0.2}}, "without_it_on_the_same_k_points": {"sizes_of_spin_moments_μB": {"Tl": 0.2}}, "list_of_orders": [{"order": "spins opposed in none of the Tl–Tl pairs at 4.54 Å, all at 7.33 Å and all at 9.83 Å", "energy_meV_per_magnetic_atom": -5.8}, {"order": "the ground state's order (spins opposed in all of the Tl–Tl pairs at 4.54 Å, half at 7.33 Å and half at 9.83 Å)", "energy_meV_per_magnetic_atom": -5.1}, {"order": "spins opposed in none of the Tl–Tl pairs at 4.54 Å, half at 7.33 Å and all at 9.83 Å", "energy_meV_per_magnetic_atom": -4.1}, {"order": "spins opposed in none of the Tl–Tl pairs at 4.54 Å, none at 7.33 Å and all at 9.83 Å", "energy_meV_per_magnetic_atom": -2.5}, {"order": "parallel spins", "energy_meV_per_magnetic_atom": 0}]}, "ground_state": {"method": "r²SCAN+rVV10", "program": "dft", "energy_above_hull_meV_per_atom": 55}, "notes_on_the_results": {"notes": ["By their coarse meshes of k-points, the list's energies can be several meV off.", "Spins are parallel out to 2.86 Å, and opposed in all of the Br4–Br4 pairs at 4.63 Å and in all of the Tl–Tl pairs at 4.63 Å.", "This is the lowest state found from 12 collinear starts. The list's distances and energies, per magnetic atom, are from rougher runs with fewer k-points, on the structure relaxed from parallel spins. With the two compared states relaxed and with the full k-points, this state lies 6.7 meV per magnetic atom below parallel spins. The order that is lowest in the list ends 1.6 meV per magnetic atom above this one. The list leaves out further states, from −1.8 up. The atoms that count as magnetic here are all of the Tl and 1/5 of the Br.", "By our own fit to the orders' energies, the couplings compete. So a non-collinear order, which this search leaves out, may be lower.", "The ground state's band edges weren't searched for again with spin–orbit coupling, so its gap with that may be too wide.", "In r²SCAN+rVV10, a gap as narrow as this crystal's is often half the real one, or less.", "By the formula's charges, its Tl has a partly filled s shell, so in the real crystal those ions may split into two valences, and have no moments. In our tests the lowest forms of BaBiO₃, SrBiO₃ and BiO₂ had two Bi sites and no moments."]}}